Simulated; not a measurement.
{"formula": "La3(BO3)S3", "space_group": "P-1", "property": "electric field gradients and quadrupole couplings", "method": {"name": "r²SCAN", "program": "dft", "known_error": "In our tests on 74 crystals, 83 quadrupole couplings of various elements lay typically 10% from the measured ones, and within 25% four times in five, though small ones can be far off."}, "notes": ["The gradients are for atoms at rest. Vzz is the tensor's principal value of largest size. A coupling is the size of eQVzz/h, for the isotope's tabulated quadrupole moment Q (Stone, IAEA, INDC(NDS)-0833, 2021). A site's number counts its element's sites in the structure's order.", "The remaining notes are on the crystal's structure and ground state.", "The gap in r²SCAN is typically 20 to 30% too narrow, by our tests."], "caution": "Some of these results are doubtful; see the notes after them.", "values": {"sites": {"La1": {"Vzz_1e21_V_per_m2": 7.02, "asymmetry": 0.72, "isotope": "139La", "quadrupole_coupling_size_MHz": 35.0, "highest_NQR_line_MHz": 7.09}, "La2": {"Vzz_1e21_V_per_m2": 9.19, "asymmetry": 0.9, "isotope": "139La", "quadrupole_coupling_size_MHz": 45.8, "highest_NQR_line_MHz": 8.95}, "La3": {"Vzz_1e21_V_per_m2": -5.26, "asymmetry": 0.98, "isotope": "139La", "quadrupole_coupling_size_MHz": 26.2, "highest_NQR_line_MHz": 5.03}, "B": {"Vzz_1e21_V_per_m2": 2.68, "asymmetry": 0.02, "Vzz_axis": "at 86° to its shortest bond (to O)", "isotope": "11B", "quadrupole_coupling_size_MHz": 2.63, "highest_NQR_line_MHz": 1.31}, "O1": {"Vzz_1e21_V_per_m2": -5.11, "asymmetry": 0.69, "isotope": "17O", "quadrupole_coupling_size_MHz": 3.16, "highest_NQR_line_MHz": 0.881}, "O2": {"Vzz_1e21_V_per_m2": -4.54, "asymmetry": 0.89, "isotope": "17O", "quadrupole_coupling_size_MHz": 2.81, "highest_NQR_line_MHz": 0.757}, "O3": {"Vzz_1e21_V_per_m2": 4.18, "asymmetry": 0.76, "isotope": "17O", "quadrupole_coupling_size_MHz": 2.59, "highest_NQR_line_MHz": 0.712}, "S1": {"Vzz_1e21_V_per_m2": -1.59, "asymmetry": 0.75, "isotope": "33S", "quadrupole_coupling_size_MHz": 2.67, "highest_NQR_line_MHz": 1.46}, "S2": {"Vzz_1e21_V_per_m2": 1.47, "asymmetry": 0.9, "isotope": "33S", "quadrupole_coupling_size_MHz": 2.47, "highest_NQR_line_MHz": 1.39}, "S3": {"Vzz_1e21_V_per_m2": -2.48, "asymmetry": 0.55, "isotope": "33S", "quadrupole_coupling_size_MHz": 4.17, "highest_NQR_line_MHz": 2.19}}}, "structure": {"cell": {"a": 4.195, "b": 7.921, "c": 11.562, "alpha": 90.95, "beta": 91.5, "gamma": 90.68}, "sites": [["La", "2i", 0.2257, 0.2451, 0.0062], ["La", "2i", 0.2286, 0.6304, 0.6747], ["La", "2i", 0.268, 0.1387, 0.6471], ["B", "2i", 0.3913, 0.5578, 0.1508], ["O", "2i", 0.2653, 0.6209, 0.0496], ["O", "2i", 0.2832, 0.4056, 0.1918], ["O", "2i", 0.3349, 0.3671, 0.8019], ["S", "2i", 0.2323, 0.6289, 0.4161], ["S", "2i", 0.254, 0.9378, 0.8621], ["S", "2i", 0.2528, 0.1154, 0.3939]], "relaxed_in": "r²SCAN", "starting_structure": "a guess, made by putting other elements into another crystal's structure, and relaxing or resizing it with learned potentials"}, "ground_state": {"method": "r²SCAN", "program": "dft", "energy_above_hull_meV_per_atom": 0, "magnetic_order": "none"}, "notes_on_the_results": {"notes": ["By Löwdin's projections, B's p orbital along the axis of Vzz holds 0.54 electrons, and the two across it 0.65 each on average. These counts move charge from anions to cations, so they compare only between sites with like neighbours, and to about 0.03 electron. In our tests an imbalance of under 0.2 electron followed the gradient poorly.", "Where the asymmetry is near 1, Vzz's sign and axis say little."]}, "run_times": {"this_property": ["r²SCAN single point with electric field gradients (20 atoms, 108 k-points): 12 s on 16 vCPUs (AMD EPYC).", "r²SCAN single point (20 atoms, 108 k-points): 13 s on 16 vCPUs (AMD EPYC).", "Together these used 6.7 vCPU-minutes."]}}